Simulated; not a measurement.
{"formula": "MgTiO3", "space_group": "R-3", "property": "the paramagnet's gap, local moments and mass enhancement, from its d electrons' repulsion", "method": {"name": "DFT+DMFT, starting from the crystal as relaxed in r²SCAN", "program": "w2dynamics 1.1.5; Quantum ESPRESSO 7.5; TRIQS 4.0.2", "settings": {"double_counting": "following", "kelvin": 600, "anion_u": true}, "run_in": "r²SCAN+DMFT at 600 K", "by_quantity": ["band gap: r²SCAN+DMFT at 600 K, paramagnetic"], "in_general": "Dynamical mean-field theory solves open d shells' density–density repulsion by quantum Monte Carlo, without magnetic order, spin–orbit coupling or correlations between atoms. It starts from DFT, with a fixed U lowering anions' p levels. U is from linear response (±0.5 eV), and J 70% of the atom's. Gaps are mostly within 1 eV of measurement (Fe₂O₃'s is nearly doubled), γ within about threefold. Some Mott insulators stay metallic. Its bands are r²SCAN's, or PBEsol's if that loop fails, lets a d count run away or loses a high spin. In our tests its gaps on r²SCAN's and PBEsol's bands differed by up to about 0.8 eV, either way. On r²SCAN's its γ was lower in 9 of 10 metals, typically by 15%, and so further below measurement in 8. On r²SCAN's bands over a third of the high-spin oxides of Mn, Fe and Co didn't settle, and so got no values. On PBEsol's, the fluoride MnF₂'s gap is 2 to 4 eV too narrow. Quantum ESPRESSO gives the bands and U. TRIQS gives the orbitals and lattice sums, and w2dynamics the Monte Carlo, which TRIQS repeats. Our own scripts run the loop, fit the self-energy, and derive gaps, masses and γ.", "caveats": ["A broad band may give none, though it holds many states. The gap is found from a self-energy that is continued from imaginary frequencies, so gaps that differ by under about 0.4 eV may differ only by noise.", "Hund's coupling, the double counting and the use of a U on anions were chosen here to suit measured gaps, masses and heat capacities, perhaps including this crystal's."]}, "notes": ["DFT+DMFT of the paramagnet at 600 K, by w2dynamics and TRIQS on Quantum ESPRESSO's r²SCAN bands without spin (with a GGA's pseudopotentials). The p levels are lowered by a fixed U, from linear response in other compounds: 8 eV on O. The d shells have U from linear response in PBEsol and J at 70% of the free atom's: 4.6 and 0.57 eV for Ti."], "values": {"paramagnet's_state_by_DMFT_(insulator_semimetal_bad_metal_damped_metal_or_Fermi_liquid)": "insulator", "paramagnet's_gap_by_DMFT_in_eV": 5.5, "magnetic_ions'_share_of_the_states_at_the_poorer_edge_of_the_gap_by_DMFT_taken_as_0_if_there_is_no_gap_or_a_wide_band_sets_it_in_%": 0, "mass_enhancement_by_DMFT": null, "electronic_heat_capacity_coefficient_γ_by_DMFT_per_formula_unit_in_mJ/(mol_K²)": null, "paramagnet's_largest_lasting_local_moment_along_one_axis_by_DMFT_in_μB": 0.0, "largest_instantaneous_local_moment_along_one_axis_by_DMFT_in_μB": 1.14}, "structure": {"cell": {"a": 5.054, "c": 13.879}, "sites": [["Mg", "6c", 0, 0, 0.1454], ["Ti", "6c", 0, 0, 0.356], ["O", "18f", 0.0177, 0.3717, 0.92]], "relaxed_in": "r²SCAN", "starting_structure": "a measured one from the Crystallography Open Database"}, "notes_on_the_results": {"notes": ["The paramagnet is an insulator, with a gap of 5.5 eV, where the bands have a gap of 5.0 eV. In their nearest 0.5 eV, the main bodies of states are 3% Ti d on the filled side and 88% Ti d on the empty one.", "Ti's d shell holds 1.45 electrons with its share of the bonds (1.69 in the bands), and that number fluctuates by ±0.93. Electrons in each orbital (x lies along a, and z at right angles to a and b): t₂g (dz²) 0.22; t₂g 0.23 × 2; eg 0.38 × 2.", "Ti's moment is 1.14 μB at any instant, as a root mean square along one axis, and 0.03 μB of that lasts rather than being screened. Its d states peak at about +3.5 and +5.5 eV from the middle of the gap. Peaks that lie over 1 eV away are rough, and may merge. A broad band may give none, though it holds many states. The gap is found from a self-energy that is continued from imaginary frequencies, so gaps that differ by under about 0.4 eV may differ only by noise."]}, "run_times": {"this_calculation": ["Quantum ESPRESSO, DFPT@PBEsol linear-response Hubbard U with its ground state (10 atoms, 1 perturbed atom, coarse k- and q-meshes): 4.3 min on 16 vCPUs (AMD EPYC)."]}}